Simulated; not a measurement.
{"conductor": "HfN (rock salt)", "space_group": "Fm-3m (225)", "shape": "a free-standing (100) film", "atoms_in_the_bare_cut's_repeat": "Hf4N4", "nominal_thickness_nm_at_r²SCAN's_lattice": 0.9, "series": ["The (100) films of HfN (rock salt)"], "about": "The ballistic conductance counts the channels that are open along the current, with the atoms at rest. It's the most that this perfect periodic structure could pass, with ideal contacts, and isn't a resistivity: a real line conducts far less once it's longer than a mean free path, and roughness can scatter its surface's states most.", "method": "Plane-wave PAW DFT in VASP, in r²SCAN, PBEsol, RPBE and PBEsol+SOC, at 450 eV, with the datasets N and Hf_pv, about 15 Å of vacuum and no dipole correction. The structure is r²SCAN's, and in PBEsol and RPBE it's scaled evenly to that method's own bulk volume, without being relaxed again. PBEsol+SOC adds spin–orbit coupling to PBEsol's converged potential, without further self-consistency. The self-consistent run, which gives the work function, has a Gaussian smearing of 0.06 eV, and k-points that span 60 Å or more. In its fixed potential we took the bands and their slopes at 864 k-points in r²SCAN, on a mesh that is 3 times as fine near the Fermi level. Our own script then continued each level linearly across its cell of that mesh, found the chemical potential at 300 K, and averaged the number of open channels over the electrons' energies. The bulk's values are calculated likewise, along the same direction. The nominal thickness is that of a layer that holds the conductor's atoms at the bulk's mean volume for an atom. The excess energy is at 0 K, over as much of the bulk crystal as its atoms make. 1 fΩ m² is 10⁻¹⁵ Ω m², and one quantum is 77.5 µS.", "structure_found_by": "It's a flat cut through the crystal. It keeps r²SCAN's bulk lattice along its plane, in the shortest repeat. PBEsol relaxed all its atoms, both as cut and from a shaken start with no symmetry. The shaken one ended no lower, to within 5 meV, so r²SCAN then relaxed the other. Longer repeats and other packings weren't searched, so it needn't be the lowest form, and a real film might reconstruct or break up. r²SCAN's relaxation has 0.1 eV of smearing, and k-points that span 40 Å or more. With those it also tried a start with parallel moments and one with mixed signs. No moment of 0.1 μB stayed that lowers the cell by 3 meV, so the final runs start with no spin.", "tests": "Our sums gave free electrons' exact conductance within 1% in one, two and three dimensions, but they can miscount at a node or a small gap, usually upwards, unless the mesh there is very fine. Several metals' bulk conductances are within about 1% of those that a second code, our DFT code, gave by another method, and CoSi's and CuAl2's within 3%. A finer mesh moved most tested bulks' by at most about 1%. In seven films, of Cu, Ru, Mo, NiAl, MoP, CoSi and NbAs, a cutoff of 600 eV, 5 Å more vacuum, denser k-points or a finer mesh for the bands moved r²SCAN's conductance by at most 1.1%, its excess energy by 0.4% and its work function by 0.03 eV (0.7%). ", "lab_check": "The conductance hasn't been checked against measurements. The work functions missed our check, on 24 clean faces of ten elements, in films of 1.5 nm or more, against Derry, Kern and Worth's recommended values (as arXiv:1902.07811 quotes them). On average r²SCAN's were 0.28 eV (5.9%) off, PBEsol's 0.20 eV (4.2%) and RPBE's 0.41 eV (8.7%), mostly too low, where our mark was 5%. Their changes between faces were 38 to 43% off, against a mark of 35%, though about 89% had the right sign.", "results": {"r²SCAN": {"ballistic_conductance_along": {"[011]": {"in_quanta_of_2e2_over_h_per_nm_of_width": 13.0, "per_area_of_the_cross_section_per_fOhm_m2": 1.12, "the_bulk's_per_fOhm_m2": 1.15, "over_the_bulk's": 0.967, "quanta_with_the_chemical_potential_shifted_by_eV": {"-0.2": 10.5, "-0.1": 11.9, "+0.1": 13.4, "+0.2": 14.3}, "conductivity_over_the_bulk's_if_all_states_had_one_lifetime": 0.727}, "[001]": {"in_quanta_of_2e2_over_h_per_nm_of_width": 11.6, "per_area_of_the_cross_section_per_fOhm_m2": 0.998, "the_bulk's_per_fOhm_m2": 1.07, "over_the_bulk's": 0.932, "quanta_with_the_chemical_potential_shifted_by_eV": {"-0.2": 9.37, "-0.1": 10.6, "+0.1": 12.1, "+0.2": 12.8}, "conductivity_over_the_bulk's_if_all_states_had_one_lifetime": 0.727}}, "density_of_states_at_the_chemical_potential_per_eV_and_atom_of_the_conductor": 0.457, "the_bulk's_density_of_states": 0.293, "work_function_eV": 2.19, "excess_energy_eV_per_atom": 0.277, "excess_energy_per_nominal_surface_J_m2": 1.75}, "PBEsol": {"lengths_scaled_by": 0.9955, "ballistic_conductance_along": {"[011]": {"in_quanta_of_2e2_over_h_per_nm_of_width": 12.9, "per_area_of_the_cross_section_per_fOhm_m2": 1.11, "the_bulk's_per_fOhm_m2": 1.17, "over_the_bulk's": 0.949, "quanta_with_the_chemical_potential_shifted_by_eV": {"-0.2": 11.0, "-0.1": 12.2, "+0.1": 13.5, "+0.2": 14.4}, "conductivity_over_the_bulk's_if_all_states_had_one_lifetime": 0.739}, "[001]": {"in_quanta_of_2e2_over_h_per_nm_of_width": 11.4, "per_area_of_the_cross_section_per_fOhm_m2": 0.986, "the_bulk's_per_fOhm_m2": 1.08, "over_the_bulk's": 0.915, "quanta_with_the_chemical_potential_shifted_by_eV": {"-0.2": 9.78, "-0.1": 10.8, "+0.1": 12.1, "+0.2": 12.9}, "conductivity_over_the_bulk's_if_all_states_had_one_lifetime": 0.739}}, "density_of_states_at_the_chemical_potential_per_eV_and_atom_of_the_conductor": 0.438, "the_bulk's_density_of_states": 0.297, "work_function_eV": 2.26, "excess_energy_eV_per_atom": 0.283, "excess_energy_per_nominal_surface_J_m2": 1.8}, "RPBE": {"lengths_scaled_by": 1.0108, "ballistic_conductance_along": {"[011]": {"in_quanta_of_2e2_over_h_per_nm_of_width": 12.9, "per_area_of_the_cross_section_per_fOhm_m2": 1.1, "the_bulk's_per_fOhm_m2": 1.13, "over_the_bulk's": 0.973, "quanta_with_the_chemical_potential_shifted_by_eV": {"-0.2": 10.4, "-0.1": 11.9, "+0.1": 13.4, "+0.2": 14.2}, "conductivity_over_the_bulk's_if_all_states_had_one_lifetime": 0.74}, "[001]": {"in_quanta_of_2e2_over_h_per_nm_of_width": 11.5, "per_area_of_the_cross_section_per_fOhm_m2": 0.981, "the_bulk's_per_fOhm_m2": 1.04, "over_the_bulk's": 0.942, "quanta_with_the_chemical_potential_shifted_by_eV": {"-0.2": 9.26, "-0.1": 10.6, "+0.1": 12.0, "+0.2": 12.8}, "conductivity_over_the_bulk's_if_all_states_had_one_lifetime": 0.74}}, "density_of_states_at_the_chemical_potential_per_eV_and_atom_of_the_conductor": 0.477, "the_bulk's_density_of_states": 0.315, "work_function_eV": 2.17, "excess_energy_eV_per_atom": 0.218, "excess_energy_per_nominal_surface_J_m2": 1.35}, "PBEsol+SOC": {"lengths_scaled_by": 0.9955, "ballistic_conductance_along": {"[011]": {"in_quanta_of_2e2_over_h_per_nm_of_width": 12.0, "per_area_of_the_cross_section_per_fOhm_m2": 1.04, "the_bulk's_per_fOhm_m2": 1.15, "over_the_bulk's": 0.903, "quanta_with_the_chemical_potential_shifted_by_eV": {"-0.2": 10.6, "-0.1": 11.5, "+0.1": 12.8, "+0.2": 13.9}, "conductivity_over_the_bulk's_if_all_states_had_one_lifetime": 0.736}, "[001]": {"in_quanta_of_2e2_over_h_per_nm_of_width": 10.7, "per_area_of_the_cross_section_per_fOhm_m2": 0.925, "the_bulk's_per_fOhm_m2": 1.05, "over_the_bulk's": 0.881, "quanta_with_the_chemical_potential_shifted_by_eV": {"-0.2": 9.49, "-0.1": 10.3, "+0.1": 11.5, "+0.2": 12.5}, "conductivity_over_the_bulk's_if_all_states_had_one_lifetime": 0.736}}, "density_of_states_at_the_chemical_potential_per_eV_and_atom_of_the_conductor": 0.339, "the_bulk's_density_of_states": 0.295}}, "agreement_on_the_conductance_per_area": {"[011]": {"range_across_methods_as_percent_of_their_mean": 7, "it_is": "within 3% of the bulk's in at least one method"}, "[001]": {"range_across_methods_as_percent_of_their_mean": 7, "it_is": "below the bulk's in every method"}}, "inside_the_film": {"about": "In r²SCAN. The shares of the conductance along [011] weigh each state by its projections on the atoms' spheres, which favour d orbitals.", "layers": 4, "spacings_of_the_top_layers_in_the_bulk_and_here_A": [[2.253, 2.224], [2.253, 2.265], [2.253, 2.224]], "percent_of_the_conductance_by_layer_from_the_top": [["HfN", 23.8], ["HfN", 26.2], ["HfN", 26.2], ["HfN", 23.8]]}, "structure_in_r²SCAN": {"repeat_A": [[3.1866, 0.0, 0.0], [0.0, 3.1866, 0.0]], "currents'_directions": {"[011]": [1.0, 0.0, 0.0], "[001]": [0.707, 0.707, 0.0]}, "atoms_A": [["N", 0.0, 0.0, 7.471], ["Hf", 1.593, 1.593, 7.615], ["N", 1.593, 1.593, 9.725], ["Hf", 0.0, 0.0, 9.81], ["N", 0.0, 0.0, 12.075], ["Hf", 1.593, 1.593, 11.99], ["N", 1.593, 1.593, 14.329], ["Hf", 0.0, 0.0, 14.185]]}, "run_times": ["r²SCAN relaxation of a bulk crystal, in VASP, 2 runs (2 atoms): 39 to 47 s each on 16 vCPUs (AMD EPYC, Intel Xeon).", "r²SCAN bands of a bulk crystal, in VASP (2 atoms): 215 s on 16 vCPUs (AMD EPYC).", "PBEsol relaxation of a bulk crystal, in VASP, 2 runs (2 atoms): 14 to 15 s each on 16 vCPUs (AMD EPYC, Intel Xeon).", "PBEsol bands of a bulk crystal, in VASP (2 atoms): 119 s on 16 vCPUs (AMD EPYC).", "RPBE relaxation of a bulk crystal, in VASP, 2 runs (2 atoms): 7 to 13 s each on 16 vCPUs (AMD EPYC).", "RPBE bands of a bulk crystal, in VASP (2 atoms): 96 s on 16 vCPUs (Intel Xeon).", "PBEsol bands with spin–orbit coupling of a bulk crystal, in VASP (2 atoms): 427 s on 16 vCPUs (Intel Xeon).", "PBEsol relaxation of a film, in VASP, 2 runs (8 atoms): 106 to 184 s each on 16 vCPUs (AMD EPYC).", "r²SCAN relaxation of a film, in VASP (8 atoms): 186 s on 16 vCPUs (Intel Xeon).", "r²SCAN single point of a film, in VASP, 2 runs (8 atoms): 344 to 1,069 s each on 16 vCPUs (AMD EPYC, Intel Xeon).", "r²SCAN bands of a film, in VASP (8 atoms): 1,654 s on 16 vCPUs (AMD EPYC).", "r²SCAN single point of a bulk crystal, in VASP (2 atoms): 93 s on 16 vCPUs (AMD EPYC).", "PBEsol bands of a film, in VASP (8 atoms): 1,628 s on 16 vCPUs (AMD EPYC).", "PBEsol single point of a bulk crystal, in VASP (2 atoms): 36 s on 16 vCPUs (AMD EPYC).", "RPBE bands of a film, in VASP (8 atoms): 810 s on 16 vCPUs (Intel Xeon).", "RPBE single point of a bulk crystal, in VASP (2 atoms): 34 s on 16 vCPUs (Intel Xeon).", "PBEsol bands with spin–orbit coupling of a film, in VASP (8 atoms): 4,098 s on 16 vCPUs (Intel Xeon)."]}